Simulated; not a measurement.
{"formula": "Ca2TaPt4Ge3", "space_group": "P-4m2", "property": "Bader charges", "method": {"name": "r²SCAN, with Bader's analysis of the density", "program": "our DFT code", "known_error": "In our tests on over 100 crystals, our DFT code's and VASP's mean charges of an element differed by 0.01 e in the median, and by about 0.3 e at most, in perchlorates, where our DFT code's match a calculation with all the electrons."}, "notes": ["Sites are numbered by element in the order of the structure's list, and are given only where an element's atoms differ by 0.05 e or more.", "A Bader charge is not an oxidation state: in a salt it's usually smaller, and in an alloy it also counts how the atoms share the space.", "Our own script averages the atoms' charges, and gives any maximum of the density on a bond between two like atoms of a non-metal or metalloid to those atoms.", "Electrons between the atoms, as in an electride, count as an atom's unless the density has a maximum there.", "The values leave out spin–orbit coupling."], "structure": {"cell": {"a": 4.139, "c": 10.994}, "sites": [["Ca", "2g", 0, 0.5, 0.2642], ["Ta", "1a", 0, 0, 0], ["Pt", "1c", 0.5, 0.5, 0.5], ["Pt", "1d", 0, 0, 0.5], ["Pt", "2g", 0, 0.5, 0.86], ["Ge", "1b", 0.5, 0.5, 0], ["Ge", "2g", 0, 0.5, 0.6368]], "relaxed_in": "r²SCAN", "starting_structure": "a calculated one from the Alexandria database"}, "values": {"mean_charges_e": {"Ca": 1.44, "Ta": 1.4, "Pt": -1.19, "Ge": 0.16}, "charges_of_unlike_sites_e": {"Pt1": -0.79, "Pt2": -0.78, "Pt3": -1.6, "Ge1": 0.05, "Ge2": 0.22}, "mean_basin_volumes_Å3": {"Ca": 13.2, "Ta": 15.6, "Pt": 24.1, "Ge": 16.6}}, "ground_state": {"method": "r²SCAN", "program": "our DFT code", "energy_above_hull_meV_per_atom": 67, "magnetic_order": "none"}, "run_times": {"this_property": ["Our DFT code, r²SCAN single point with Bader charges (10 atoms, 432 k-points): 50 s on 4 vCPUs (Intel Xeon)."]}}